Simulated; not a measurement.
{"formula": "CaTaO2N", "space_group": "Pmc2_1", "property": "relaxed structure and ground state", "method": {"name": "PBEsol", "program": "dft", "in_general": "The crystal is relaxed with density functional theory in a plane-wave PAW code, using PBEsol, a GGA functional, with spin. DFT starts from a learned potential's guess (PET-MAD or PET-OMat) where that lies near the starting structure, and from the starting structure too where the guess goes far. A few collinear magnetic orders are tried wherever a moment survives, and the relaxation keeps the starting symmetry unless such an order lowers it. All this is at 0 K, for perfectly ordered crystals, without zero-point energy, spin–orbit coupling, a Hubbard U or long-range dispersion forces.", "caveats": ["The real crystal has O and N mixed. This is an ordered model of it."]}, "values": {"volume_Å3_per_atom": 12.12, "density_g_per_cm3": 7.32, "formation_energy_eV_per_atom": -2.495, "band_gap_eV": 1.58, "least_direct_gap_eV": 1.62, "magnetic_order": "none"}, "structure": {"cell": {"a": 7.76, "b": 5.534, "c": 5.646}, "sites": [["Ca", "2a", 0, 0.2352, 0], ["Ca", "2b", 0.5, 0.2596, 0.0865], ["Ta", "4c", 0.2543, 0.2636, 0.5477], ["O", "2a", 0, 0.3319, 0.5542], ["O", "2b", 0.5, 0.1495, 0.506], ["O", "4c", 0.201, 0.0391, 0.2405], ["N", "4c", 0.2972, 0.4641, 0.8206]], "relaxed_in": "PBEsol", "starting_structure": "a calculated one from the Materials Project", "before_relaxation": {"space_group": "Pmc2_1", "cell": {"a": 7.858, "b": 5.597, "c": 5.715}, "sites": [["Ca", "2a", 0, 0.2321, 0], ["Ca", "2b", 0.5, 0.2577, 0.0868], ["Ta", "4c", 0.2541, 0.2654, 0.5494], ["O", "2a", 0, 0.332, 0.5555], ["O", "2b", 0.5, 0.1533, 0.5084], ["O", "4c", 0.202, 0.0376, 0.2414], ["N", "4c", 0.296, 0.4643, 0.8212]]}}, "notes_on_the_results": {"notes": ["Relaxed CaTaO₂N: space group Pmc2_1, 20 atoms in the primitive cell, 12.12 Å³ per atom, 7.32 g/cm³", "Neighbours: Ca1 has 6 O at 2.34 to 2.62 Å and 2 N at 2.82 Å [2 more O at 3.15 to 3.17 Å]. Ca2 has 4 O (1 at 2.31, 1 at 2.45 and 2 at 2.76 Å) and 4 N (2 at 2.45 and 2 at 2.56 Å) [2 more O at 3.30 to 3.33 Å]. Ta has 2 N at 1.93 and 2.01 Å and 4 O at 2.01 to 2.17 Å [TaN₂O₄ octahedron, angles 85 to 96°]. O1 and O2 have 2 Ta at 2.01 to 2.02 Å (141 to 158° apart) and 2 Ca at 2.31 to 2.57 Å. O3 has 2 Ta at 2.04 and 2.17 Å and 3 Ca (1 at 2.34, 1 at 2.62 and 1 at 2.76 Å). N has 2 Ta at 1.93 and 2.01 Å (156° apart) and 3 Ca (1 at 2.45, 1 at 2.56 and 1 at 2.82 Å). The shortest Ca–Ta distance is 3.23 Å, Ta–Ta 3.81 Å and Ca–Ca 3.84 Å.", "Formation energy: −2.495 eV per atom, from fcc Ca (space group Fm-3m), bcc Ta (space group Im-3m), O₂ molecules and N₂ molecules.", "Magnetism: no moments survive from a start with parallel spins.", "Band gap (PBEsol): 1.58 eV, indirect, from the zone-boundary point k = (0.5, 0, 0) to Γ. The least direct gap is 1.62 eV, at Γ. Here k is in the reciprocal axes of the conventional cell."]}, "run_times": {"this_calculation": ["The learned potential PET-MAD, first guess at the structure, which DFT may not use (20 atoms): 10 s on 4 vCPUs (AMD EPYC).", "PBEsol single point, 2 runs (20 atoms): 17 s (36 k-points, spin-polarised) and 19 s (150 k-points) on 4 vCPUs (AMD EPYC).", "PBEsol relaxation (20 atoms, 36 k-points, 7 steps): 15 s on 4 vCPUs (AMD EPYC).", "PBEsol single point with band energies, 3 runs (20 atoms, 36 k-points): from 10 s (bands at 6 k-points) to 23 s (bands at 71 k-points) on 4 vCPUs (AMD EPYC), summing to 49 s.", "Together these used 7.3 vCPU-minutes."]}}